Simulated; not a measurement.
{"formula": "Ag2CdPdCl6", "space_group": "P1", "property": "spin–orbit splittings at the band edges", "method": {"name": "r²SCAN with spin–orbit coupling", "program": "dft", "known_error": "In our tests on 11 semiconductors with no atom heavier than tellurium, r²SCAN's split-off energies were typically 5% under the measured ones (in Carrier and Wei, arXiv:cond-mat/0403409), while its gaps are usually too narrow, and its spin splittings have had only one test against measurement (Sakano et al., arXiv:1205.3005)."}, "notes": ["The bands, and so the gap, were made self-consistent with spin–orbit coupling, with no atom moved.", "Coordinates of k are in the reciprocal axes of the conventional cell.", "The remaining notes are on the crystal's structure and ground state.", "r²SCAN+rVV10 puts Cu's and Ag's filled d levels too high, so such a compound's gap is typically 1 to 2 eV too narrow, and can close."], "caution": "Some of these results are doubtful; see the notes after them.", "structure": {"cell": {"a": 6.231, "b": 6.684, "c": 6.944, "alpha": 114.81, "beta": 114.57, "gamma": 90.79}, "sites": [["Ag", "1a", 0, 0, 0], ["Ag", "1a", 0.479, 0.4878, 0.9915], ["Cd", "1a", 0.692, 0.0928, 0.4269], ["Pd", "1a", 0.1846, 0.5873, 0.4175], ["Cl", "1a", 0.1109, 0.347, 0.5565], ["Cl", "1a", 0.2635, 0.816, 0.2679], ["Cl", "1a", 0.4073, 0.3509, 0.2621], ["Cl", "1a", 0.6021, 0.8729, -0.003], ["Cl", "1a", 0.7793, 0.296, 0.8527], ["Cl", "1a", 0.9539, 0.8127, 0.564]], "relaxed_in": "r²SCAN+rVV10", "starting_structure": "a calculated one from the Alexandria database"}, "values": {"r²SCAN_gap_without_the_coupling_eV": 1.15, "r²SCAN_gap_with_the_coupling_eV": 1.13, "valence_top_at": "near k = (−0.02, 0.02, 0.04)", "conduction_bottom_at": "zone-boundary point k = (0, 0.5, −0.5)", "valence_spin_splitting_meV": 9, "valence_spin_splitting_coefficient_α_eV_Å": 0.14, "conduction_spin_splitting_meV": 0, "conduction_spin_splitting_coefficient_α_eV_Å": "under 0.05"}, "ground_state": {"method": "r²SCAN+rVV10", "program": "dft", "energy_above_hull_meV_per_atom": 55, "magnetic_order": "none"}, "notes_on_the_results": {"notes": ["r²SCAN's gap with the coupling, 1.13 eV, is well under HSE06's with spin–orbit coupling, 2.27, which can make the spin splittings many times too large.", "Without the coupling, neither edge is a threefold level that lies clear of the other bands, so no split-off energy is given.", "Spins at the valence edge: the band's two branches lie 9.0 meV apart. The edge lies 0.054 Å⁻¹ from Γ, where time reversal makes them meet, and 2.1 meV higher than the band there. Near Γ they part by 2αk, with a linear coefficient α of 0.14 eV Å roughly along [1 −1 0], 0.06 roughly along [1 1 3], and next to nothing at right angles to both. The edge's offset is partly in a direction with less splitting, and parts the levels only as 0.034 Å⁻¹ would at the largest α. The spins mix Rashba's pattern with Dresselhaus's. Their component along any one axis makes up at most 83% of their squared length, with each direction of k weighted by its splitting squared. Rashba's pattern makes up 15% of the spins' squared length, with the same weights.", "Spins at the conduction edge: the band's two branches lie within 1 meV of each other. Near the zone-boundary point k = (0, 0.5, −0.5) they have no splitting that is linear in k, or one with a coefficient under 0.05 eV Å. The fit gives about 0.018, which is too small to be resolved here."]}, "run_times": {"this_property": ["r²SCAN single point (10 atoms, 48 k-points): 14 s on 4 vCPUs (Intel Xeon).", "r²SCAN single point (10 atoms, 180 k-points): 16 s on 16 vCPUs (Intel Xeon).", "r²SCAN single point with band energies (10 atoms, 48 k-points, bands at 160 k-points): 13 s on 16 vCPUs (Intel Xeon).", "r²SCAN single point with band energies, 2 runs (10 atoms, 48 k-points): 9 s (bands at 29 k-points) and 9 s (bands at 15 k-points) on 4 vCPUs (AMD EPYC).", "r²SCAN+SOC single point with band energies (10 atoms, 48 k-points, with a search for the band edges over many further k-points): 62 s on 16 vCPUs (Intel Xeon).", "Together these used 26 vCPU-minutes."]}}